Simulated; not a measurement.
{"formula": "ZnIn3Sn", "space_group": "P2_1/c", "property": "relaxed structure and formation energy", "method": {"name": "r²SCAN", "program": "dft", "known_error": "On alloys and other crystals with few anions or none in our tests, it missed measured formation enthalpies by 0.05 eV per atom and volumes by 1.5% on average. Its competing phases and elements may have used any of our builds. Put on one zero, their energies agreed within 0.13 meV per atom in nine of ten, but about one magnetic run in fifty ended in another state."}, "notes": ["DFT took every step of the relaxation. No distortion of lower symmetry was looked for, except any that an order of spins or orbitals brings, so the crystal may be unstable against one.", "The values with spin–orbit coupling rest on a further run, with no atom moved. All the others leave it out.", "The hull is built from a list of measured and predicted phases of these elements, in the same method. Most of those were relaxed by a learned potential and then loosely by DFT, which in a few left the potential's cell as it was.", "The states at the Fermi level are averaged over about 0.1 eV.", "A label such as In1 counts that element's sites, in the structure's order.", "The formation energy is relative to hcp Zn, tetragonal In and grey Sn.", "Our list of phases has no other structure of this formula, so none was compared.", "r²SCAN puts grey tin, the reference for Sn, about 0.1 eV per atom too far below white tin, the metal (against the real difference in Mehl et al., arXiv:2010.07168). So a metal's formation energy can be about 0.1 eV too high for each Sn atom, as our fit to measured intermetallics also finds, with a wide scatter. That changes its energy above the hull only where elemental Sn is a competing phase."], "caution": "Some of these results are doubtful; see the notes after them.", "values": {"formation_energy_eV_per_atom": 0.062, "energy_above_hull_meV_per_atom": 69, "cohesive_energy_eV_per_atom": 2.32, "band_gap_eV": 0.0, "states_at_fermi_level_per_eV_per_atom": 0.4, "unenhanced_sommerfeld_coefficient_mJ_per_K2_per_mol_of_atoms": 0.95, "density_g_per_cm3": 7.06, "volume_Å3_per_atom": 24.86, "magnetic_order": "none", "formation_energy_with_spin_orbit_eV_per_atom": 0.062, "band_gap_with_spin_orbit_eV": 0.0, "states_at_fermi_level_with_spin_orbit_per_eV_per_atom": 0.4, "dimensions_of_bonding": 3, "is_polar": false, "nearest_neighbours_Å": {"Zn–Zn": 2.54, "Zn–In": 2.77, "Zn–Sn": 2.88, "In–In": 3.01}, "neighbours": {"Zn": "1 Zn at 2.54 Å, 6 In at 2.77 to 3.14 Å and 1 Sn at 2.88 Å", "In1": "4 Zn at 2.77 to 3.03 Å, 4 In (1 at 3.08, 1 at 3.18 and 2 at 3.45 Å) and 1 Sn at 3.18 Å", "In2": "1 Zn at 2.85 Å, 4 Sn at 3.04 to 3.35 Å and 3 In (1 at 3.21, 1 at 3.22 and 1 at 3.37 Å)", "In3": "5 In at 3.01 to 3.37 Å, 1 Zn at 3.14 Å and 3 Sn (1 at 3.25 and 2 at 3.27 Å)", "Sn": "1 Zn at 2.88 Å and 8 In at 3.04 to 3.35 Å"}, "lowest_mixture_of_other_formulas": [{"formula": "ZnIn2", "space_group": "Fm-3m", "share_of_atoms": 0.6, "formation_energy_eV_per_atom": -0.011, "structure_is_from": "Alexandria"}, {"formula": "In", "share_of_atoms": 0.2}, {"formula": "Sn", "share_of_atoms": 0.2}], "energy_above_that_mixture_meV_per_atom": 69}, "structure": {"cell": {"a": 9.107, "b": 5.648, "c": 9.809, "beta": 80.16}, "sites": [["Zn", "4e", 0.083, 0.1178, 0.0667], ["In", "4e", 0.0022, 0.6104, 0.1488], ["In", "4e", 0.3311, 0.5088, 0.3619], ["In", "4e", 0.3326, 0.506, 0.0346], ["Sn", "4e", 0.3302, 0.494, 0.7037]], "relaxed_in": "r²SCAN", "before_relaxation": {"source": "a calculated one from the Alexandria database", "space_group": "P2_1/c", "cell": {"a": 8.823, "b": 5.576, "c": 10.49, "beta": 100.13}, "sites": [["Zn", "4e", 0.072, 0.1443, 0.0866], ["In", "4e", 0.0213, 0.6354, 0.1635], ["In", "4e", 0.3198, 0.5027, 0.3966], ["In", "4e", 0.3288, 0.5001, 0.0507], ["Sn", "4e", 0.3622, 0.5062, 0.7337]]}}, "notes_on_the_results": {"notes": ["The crystal's relaxation moved far from the starting structure.", "Started from a learned potential's guess instead, DFT relaxes the crystal into another form, which isn't clearly lower.", "No moments survive from a start with parallel spins."]}, "run_times": {"relaxation_and_ground_state": ["The learned potential PET-MAD, first guess at the structure, which DFT may not use (20 atoms): 20 s on 4 vCPUs (AMD EPYC).", "r²SCAN single point, 2 runs (20 atoms, 24 k-points, spin-polarised): 22 to 54 s each on 4 vCPUs.", "r²SCAN single point, 6 runs (20 atoms): from 6 s (72 k-points, light settings) to 31 s (180 k-points) on 16 vCPUs, summing to 1.8 min.", "r²SCAN relaxation, 7 runs (20 atoms): from 10 s (32 k-points, 2 steps) to 73 s (180 k-points, 7 steps) on 16 vCPUs, summing to 5.1 min.", "r²SCAN single point with band energies (20 atoms, 100 k-points, bands at 154 k-points): 50 s on 16 vCPUs (Intel Xeon).", "r²SCAN single point with density of states (20 atoms, 50 k-points, 400-point k-mesh for the density of states): 29 s on 16 vCPUs (Intel Xeon).", "r²SCAN+SOC single point with density of states (20 atoms, 50 k-points, 400-point k-mesh for the density of states): 83 s on 16 vCPUs (Intel Xeon).", "Together these used 2.6 vCPU-hours."]}}